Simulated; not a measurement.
{"formula": "Sr4Zr4O11", "space_group": "Pm", "property": "lattice thermal conductivity", "of": {"temperature_K": 300}, "method": {"name": "the phonons' Boltzmann equation with three-phonon, four-phonon and isotope scattering, and wave-like tunnelling between branches, on forces from r²SCAN", "program": "The DFT code, phono3py 4.13 and FourPhonon 1.3, with our own scripts for the force constants", "known_error": "In our test of r²SCAN near 300 K on 44 crystals that are bonded in three dimensions, it lay typically 13% above single crystals' measured values and 50% above polycrystals', and one in ten was off by a factor of 2."}, "notes": ["The crystal is taken as perfectly ordered, and any mixing of its elements on one kind of site, as in a solid solution, would usually lower the conductivity, and greatly if their masses differ widely.", "The conductivity is a mean over directions, for the perfect lattice as it is at 0 K, whether or not that survives to this temperature.", "The force constants were fitted to the forces in 142 randomly displaced supercells, without the long-range forces of Born charges, for which the crystal's gap in r²SCAN is too narrow.", "The strongest bonds set the cubic forces' share, which says little of a loosely held atom.", "The carriers' medians are weighted by the heat that each mode carries, and that of the free path needn't be the product of the other two. These medians follow whichever modes still carry the heat, so more scattering can raise them.", "Branches are counted from the lowest at each wavevector.", "The phonons' mesh has 405 wavevectors, and a listed mode's share of the heat is that of all its equivalent wavevectors together. The modes nearest Γ also stand for the longer waves that the mesh misses, so their shares, and those of the lowest frequencies, depend on the mesh.", "Tunnelling between branches is in the conductivity, and is left out of the shares of the heat and of the medians.", "The grains' walls are taken to scatter every phonon. The values by axis within one grain have the bulk crystal's tunnelling.", "An element's sites are numbered in the order in which the structure lists them.", "Wavevectors q are in the reciprocal axes of the conventional cell."], "caution": "The crystal's structure or ground state is in some doubt; see the notes after the results.", "structure": {"cell": {"a": 5.8, "b": 8.219, "c": 5.841, "beta": 90.09}, "sites": [["Sr", "1a", 0, 0, 0], ["Sr", "1a", 0.4911, 0, 0.5046], ["Sr", "1b", 0.4974, 0.5, 0.4575], ["Sr", "1b", 0.9775, 0.5, 0.942], ["Zr", "2c", 0.4949, 0.2492, 0.9752], ["Zr", "2c", 0.9938, 0.2507, 0.4728], ["O", "1a", 0.5713, 0, 0.9492], ["O", "1a", 0.9277, 0, 0.4508], ["O", "1b", 0.0622, 0.5, 0.492], ["O", "2c", 0.2116, 0.2134, 0.7583], ["O", "2c", 0.2835, 0.2164, 0.2567], ["O", "2c", 0.7112, 0.2834, 0.6877], ["O", "2c", 0.7797, 0.2866, 0.1867]], "relaxed_in": "r²SCAN", "starting_structure": "a calculated one from the Open Quantum Materials Database"}, "values": {"conductivity_W_per_m_K": 2.5, "conductivity_by_axis_W_per_m_K": {"a": 2.7, "b": 2.1, "c": 2.7}, "isotopically_pure_conductivity_W_per_m_K": 2.5, "conductivity_in_100_nm_grains_W_per_m_K": 2.1, "conductivity_by_axis_within_one_100_nm_grain_W_per_m_K": {"a": 2.3, "b": 1.8, "c": 2.3}, "frequency_below_which_heat_is_carried_in_100_nm_grains_cm-1": {"50%": 76, "90%": 387}, "percent_of_heat_by_the_lowest_three_branches_in_100_nm_grains": 52, "lattice_thermal_diffusivity_mm2_per_s": 1.1, "isochoric_heat_capacity_MJ_per_m3_K": 2.36, "heat_carriers": {"median_free_path_nm": 13, "median_speed_km_per_s": 3.0, "median_lifetime_ps": 4.2, "percent_of_heat_capacity_that_carries_half_the_heat": 0.66}, "frequency_below_which_heat_is_carried_cm-1": {"50%": 65, "90%": 343}, "percent_of_heat_by_frequency_cm-1": {"0 to 100": 64, "100 to 200": 16, "200 to 300": 7, "300 to 400": 4, "400 to 500": 2, "500 to 600": 3, "over 600": 3}, "percent_of_heat_by_branch": {"1": 18, "2": 25, "3": 19, "4": 1, "5": 1, "6": 0, "7 to 57": 36}, "modes_that_carry_the_most_heat": [{"branch": 3, "at": "q = (1/9, 0, 0)", "equivalent_wavevectors": 2, "frequency_cm-1": 45, "speed_km_per_s": 6.5, "lifetime_ps": 14, "percent_of_heat": 3.7}, {"branch": 3, "at": "q = (0, 1/5, 0)", "equivalent_wavevectors": 2, "frequency_cm-1": 50, "speed_km_per_s": 5.5, "lifetime_ps": 14, "percent_of_heat": 3.7}, {"branch": 3, "at": "q = (1/9, 1/5, 0)", "equivalent_wavevectors": 4, "frequency_cm-1": 66, "speed_km_per_s": 5.6, "lifetime_ps": 8.1, "percent_of_heat": 3.5}, {"branch": 3, "at": "q = (0, 0, 1/9)", "equivalent_wavevectors": 2, "frequency_cm-1": 43, "speed_km_per_s": 6.4, "lifetime_ps": 10, "percent_of_heat": 2.7}, {"branch": 2, "at": "q = (1/9, 0, 0)", "equivalent_wavevectors": 2, "frequency_cm-1": 23, "speed_km_per_s": 3.6, "lifetime_ps": 29, "percent_of_heat": 2.6}, {"branch": 1, "at": "q = (0, 0, 1/9)", "equivalent_wavevectors": 2, "frequency_cm-1": 23, "speed_km_per_s": 3.7, "lifetime_ps": 27, "percent_of_heat": 2.4}, {"branch": 1, "at": "q = (0, 1/5, 0)", "equivalent_wavevectors": 2, "frequency_cm-1": 28, "speed_km_per_s": 3.4, "lifetime_ps": 20, "percent_of_heat": 2.0}, {"branch": 2, "at": "q = (0, 1/5, 0)", "equivalent_wavevectors": 2, "frequency_cm-1": 29, "speed_km_per_s": 3.3, "lifetime_ps": 18, "percent_of_heat": 1.8}], "heat_capacity_weighted_anharmonic_linewidth_percent_of_frequency": 3.8, "cubic_forces_at_classical_thermal_displacements_percent_of_harmonic": 16, "four_phonon_percent_of_heat_carrying_phonons_scattering": 11, "tunnelling_percent_of_conductivity": 27}, "ground_state": {"method": "r²SCAN", "program": "dft", "energy_above_hull_meV_per_atom": 57, "magnetic_order": "none"}, "notes_on_the_results": {"notes": ["The conductivity would be 10% higher without four-phonon scattering, and unchanged in the relaxation-time approximation.", "Our own correction for the longest sound waves, which phono3py's mesh samples poorly, gives 11% of the conductivity.", "Tunnelling isn't calculated again for the mean values without four-phonon scattering, with one isotope of each element and in grains, but is held at 0.68 W/(m K).", "By the fitted force constants, the lowest optical mode at Γ is 87 cm⁻¹, with 64% of its kinetic energy on Sr (23% on Sr3 and 21% on Sr1) and 29% on O (10% on O7); and the lowest mode of the waves that double the cell, at q = (0, 1/2, 0), is 54 cm⁻¹, with 53% of its kinetic energy on Sr (35% on Sr3 and 12% on Sr4), 33% on Zr (20% on Zr1 and 13% on Zr2) and 14% on O.", "A separate calculation of its harmonic spectrum, by frozen waves, found no imaginary mode at its own wavevectors.", "The remaining notes are on the crystal's structure and ground state.", "In r²SCAN, a gap as narrow as this crystal's is often half the real one, or less."]}, "run_times": {"this_property": ["Drawing of randomly displaced supercells: 3 s on 4 vCPUs (AMD EPYC).", "r²SCAN single point, 146 runs: from 23 s (57 atoms, 18 k-points) to 2.0 min (95 atoms, 36 k-points) on 16 vCPUs (AMD EPYC), summing to 2.1 h.", "phono3py and FourPhonon, phonon Boltzmann transport with three-phonon scattering and randomly sampled four-phonon processes, after a fit of force constants to given forces (19 atoms, 405 three-phonon q-points): 14 min on 16 vCPUs (AMD EPYC).", "Together these used 38 vCPU-hours."]}}